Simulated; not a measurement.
{"step": "SiH2Cl2* → SiHCl2* + H*", "face": "Rh(100)", "about": "Part of a network of reactions for the thermal atomic layer deposition of Rh on itself. The slab was cut from the crystal at rev-vdW-DF2's lattice (a = 3.811 Å), and is 7.6 Å thick, with its lowest 60% of atoms held. In rev-vdW-DF2 its surface energy is 14% above that of the lowest face that was tried, (111). In rev-vdW-DF2's tests of this slab with Cl, CO and an adatom, a finer k-mesh than the energies' moved an energy of adsorption by up to 0.01 eV (0.6%), a wider cell (where the site was the same) by 0.007 eV (0.4%), and more held layers by 0.02 eV (1.1%), where the percentages are of those energies' mean size.", "method": "Plane-wave PAW DFT in our DFT code. rev-vdW-DF2 made the structures and vibrations, from starts that learned potentials proposed, and r²SCAN+rVV10, optB88-vdW and RPBE are single points on those structures. optB88-vdW is close kin to rev-vdW-DF2, so their agreement shows little, and RPBE has no dispersion, so it binds large fragments too weakly. A star marks what is adsorbed. Each fragment is alone in its cell on a clean face, where a film that grows is crowded and rough. Energies are electronic, with no zero-point energy unless they say so. The slab is Rh80, with its lowest 48 atoms held, in a cell of 1.16 nm² by 27.5 Å, with a dipole correction. Its k-mesh is 2×2 shifted for structures and 3×3 for energies, which are extrapolated from a Gaussian smearing of 0.2 eV. Each energy had a search for lower electronic states. rev-vdW-DF2's also tested for a magnet, and the other methods have spin only where it found one. Wavenumbers are with the slab held still, so by the reduced mass the stretch of a bond to one of its atoms is too low, by up to about half where that atom is much the lighter. Reactants and products are each at their lowest found, and apart, from runs that aren't among those timed here. For a metal complex that any cycle doses, a whole silane, H2, O2, O3 and N2O, that is only among the forms in which it lands from the gas. Free molecules and solids were relaxed in rev-vdW-DF2 too, in cells and meshes of their own, and each method has one cutoff for them and the slab. Atoms count as bonded within 1.22 times the sum of their covalent radii plus 0.1 Å, and hollows of different stacking aren't told apart.", "search": "The learned potential PET-MAD began 18 scans and 40 guesses with the bonds half made, and refined the lowest, which it also tried at 24 other places. Another learned potential climbed from 32 copies of the lowest tops. DFT tried 3 of the lowest paths, and a lower one may exist. Moves between sites and conformers are taken to be faster than the step. One calculator jumped between all these structures, which is the likely cause of any warning on its trajectory's energy.", "known_errors": ["Against 15 barriers of small molecules on Ru, Rh, Ir and NiAl, derived from measurements (three are those of functionals that match molecular beams, one of them RPBE), the mean absolute error was 0.41 eV (46% of the mean size) in rev-vdW-DF2, 0.50 (55%) in r²SCAN+rVV10, 0.35 (39%) in optB88-vdW and 0.16 (18%) in RPBE. On average rev-vdW-DF2 put the 7 from the gas 0.56 eV (77%) too low, the 5 splittings on the surface 0.29 eV (31%) too low and the 3 recombinations 0.28 eV (22%) too high. In rev-vdW-DF2, 29 differences between them of over 0.2 eV (0.87 on average) were 58% off, and 86% had the right sign. So rev-vdW-DF2 missed our pass mark (0.2 eV and 25%, with differences under 50% off and 85% right in sign). RPBE met it. Trends between faces are barely tested. No measured case had a halogen, a precursor or a large ligand, or was on Mo or a silicide.", "A random 162 steps were searched again on PET-MAD alone, about three times as hard and from another seed. In rev-vdW-DF2 its top was over 0.1 eV lower (about 14% of a typical barrier) in 24, and that much higher in 11. Only 10 of the lower ones were converged saddles that lead to the products, and those were at most 0.5 eV lower.", "As a test of the program alone, VASP made r²SCAN+rVV10 single points on the same structures for 1099 steps of smaller fragments without spin. Its barriers differed from our DFT code's by a mean 0.004 eV (0.6% of their mean size), and by at most 0.03."], "outcome": "On the lowest proposed path DFT couldn't converge this step's saddle, so the barrier is only an estimate, which may be too high or too low. The top is no stationary point: DFT relaxed it with its reacting coordinates held where PET-MAD's path was highest, and with springs on any other bond within the adsorbate that was about to part. Its distances from the slab were held too, as a first relaxation slid away from that point or was otherwise unsound. ", "reaction_energy_eV": {"rev-vdW-DF2": -1.83, "r²SCAN+rVV10": -2.07, "optB88-vdW": -1.67, "RPBE": -1.57, "range": "0.50 eV, 28% of their mean size (0.40 eV without RPBE)", "signs": "agree"}, "in_rev-vdW-DF2": {"apart": {"SiH2Cl2*": "Cl to 1 Rh (×2)", "SiHCl2*": "Cl to 2 Rh; Si to 2 Rh; Cl to 1 Rh", "H*": "H to 2 Rh"}, "at_the_top": {"bonds_to_the_slab_Å": "none, and the nearest contact is 3.15 Å", "own_bonds_Å": {"Cl1–Si2": 2.05, "Si2–H3": 1.47, "Si2–H4": 1.48, "Si2–Cl5": 2.07}, "bader_charge_e": -0.02, "bader_charges_e": {"Cl1": -0.74, "Si2": 2.75, "H3": -0.63, "H4": -0.63, "Cl5": -0.76}, "work_function_eV": {"clean": 5.37, "with_it": 4.86}, "largest_move_of_a_slab_atom_Å": 0.03, "wavenumbers_cm-1": "45i 18i 12i 12 17 31 175 488 549 561 672 826 922 2209 2251", "structure_Å": "Cl1 0.00 0.00 4.88; Si2 0.07 2.05 4.96; H3 1.40 2.46 5.44; H4 -1.04 2.53 5.80; Cl5 -0.20 2.84 3.06"}}, "notes": ["SiH2Cl2* is taken as it lands from the gas, with no full bond from its Si to the slab. A form with one may be much lower, and may be the one in which it lands on another face.", "Past the top further bonds part, to give SiH* + 2 Cl* + H*, so the path doesn't end at the equation's products, and any backward rate follows only from detailed balance.", "In RPBE the reactant lies above the free molecule at this structure, so that method's rates here mean little.", "In RPBE the top lies below the reactants or the products, so the barrier is only the rise to the higher of those."], "doubts": ["Some of these results are doubtful; see the notes after them."], "notes_on_the_results": {"doubts": ["On PET-MAD the molecule broke as it landed in 101 of 112 tries, so it probably also has a faster way to split than this one."]}, "run_times": ["a search for a fragment's poses with the learned potential PET-MAD (85 atoms): 844 s on 16 vCPUs (AMD EPYC).", "a search for a step's saddles with the learned potential PET-MAD (85 atoms): 1,839 s on 16 vCPUs (AMD EPYC).", "rev-vdW-DF2 search for a saddle and its ends in our DFT code, with the learned potential PET-MAD choosing the steps, 3 runs (85 atoms): 202 to 6,240 s each on 16 vCPUs (AMD EPYC, Intel Xeon).", "rev-vdW-DF2 relaxation of a slab in our DFT code (80 atoms): 67 s on 16 vCPUs (Intel Xeon).", "rev-vdW-DF2 single point on a slab in our DFT code, with a search for lower electronic states, 3 runs (80 to 85 atoms): 27 to 1,266 s each on 16 vCPUs (AMD EPYC, Intel Xeon).", "r²SCAN+rVV10 single point on a slab in our DFT code, with a search for lower electronic states, 2 runs (80 to 85 atoms): 194 to 276 s each on 16 vCPUs (AMD EPYC).", "optB88-vdW single point on a slab in our DFT code, with a search for lower electronic states, 2 runs (80 to 85 atoms): 53 to 225 s each on 16 vCPUs (AMD EPYC, Intel Xeon).", "RPBE single point on a slab in our DFT code, with a search for lower electronic states, 2 runs (80 to 85 atoms): 59 to 158 s each on 16 vCPUs (AMD EPYC, Intel Xeon).", "searches for saddles and their ends with a learned potential, and not DFT (85 atoms): 13 s on one shared H100.", "rev-vdW-DF2 relaxation of a held top in our DFT code, with the learned potential PET-MAD choosing the steps, 2 runs (85 atoms): 126 to 153 s each on 16 vCPUs (AMD EPYC, Intel Xeon).", "rev-vdW-DF2 force constants of an adsorbate by finite differences in our DFT code (85 atoms): 686 s on 16 vCPUs (AMD EPYC)."]}